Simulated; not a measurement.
{"formula": "CsPtIO6", "space_group": "P312", "property": "Bader charges", "method": {"name": "r²SCAN, with Bader's analysis of the density", "program": "our DFT code", "known_error": "In our tests on over 100 crystals, our DFT code's and VASP's mean charges of an element differed by 0.01 e in the median, and by about 0.3 e at most, in perchlorates, where our DFT code's match a calculation with all the electrons."}, "notes": ["A Bader charge is not an oxidation state: in a salt it's usually smaller, and in an alloy it also counts how the atoms share the space.", "Our own script averages the atoms' charges, and gives any maximum of the density on a bond between two like atoms of a non-metal or metalloid to those atoms.", "The values leave out spin–orbit coupling.", "The remaining notes are on the crystal's structure and ground state.", "In our tests on compounds of Rh, Ir, Pd, Pt or Au with oxygen or a halogen, the gap in r²SCAN was typically 30 to 50% narrower than HSE06's, which may itself be too wide.", "With spin–orbit coupling a gap in r²SCAN is usually too narrow, so it needn't be nearer the real one than the gap without."], "values": {"mean_charges_e": {"Cs": 0.93, "Pt": 1.66, "I": 3.45, "O": -1.01}, "mean_basin_volumes_Å3": {"Cs": 37.0, "Pt": 12.9, "I": 9.1, "O": 15.1}}, "structure": {"cell": {"a": 5.193, "c": 6.858}, "sites": [["Cs", "1a", 0, 0, 0], ["Pt", "1d", "1/3", "2/3", 0.5], ["I", "1f", "2/3", "1/3", 0.5], ["O", "6l", 0.3764, 0.0146, 0.656]], "relaxed_in": "r²SCAN", "starting_structure": "a calculated one from the Open Quantum Materials Database"}, "ground_state": {"method": "r²SCAN", "program": "our DFT code", "energy_above_hull_meV_per_atom": 3, "magnetic_order": "none"}, "notes_on_the_results": {"notes": ["The basins leave out 7% of the cell, where the density is under 0.001 electrons per bohr³."]}, "run_times": {"this_property": ["Our DFT code, r²SCAN single point with Bader charges (9 atoms, 294 k-points): 15 s on 4 vCPUs (Intel Xeon)."]}}